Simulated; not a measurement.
{"formula": "RbSr(CO3)F", "space_group": "P-6m2", "property": "Raman spectrum", "method": {"name": "harmonic modes at Γ, from force constants, Born charges and Raman tensors by perturbation theory in r²SCAN, with Placzek's formula for a powder's areas at 532 nm and 300 K, off resonance", "program": "The DFT code, with our own scripts for the modes, their symmetries and their areas", "known_error": "In our tests on 40 insulators, half of 110 measured Raman lines were met within 1.4%, and nine in ten within 7%; the line of largest area was the one that is measured strongest in 8 of 10 crystals (whose spectra we took from memory), and no efficiency was set against a measured one."}, "notes": ["Strongest means of largest area. Widths aren't calculated, and a narrow line may stand taller.", "Only a few kinds of bond are examined in naming a mode's motion, so it may also stretch others.", "Stability away from Γ wasn't calculated.", "The remaining notes are on the crystal's structure and ground state.", "The gap in r²SCAN is typically 20 to 30% too narrow, by our tests."], "structure": {"cell": {"a": 5.291, "c": 4.794}, "sites": [["Rb", "1a", 0, 0, 0], ["Sr", "1d", "1/3", "2/3", 0.5], ["C", "1f", "2/3", "1/3", 0.5], ["O", "3k", 0.8073, 0.1927, 0.5], ["F", "1c", "1/3", "2/3", 0]], "relaxed_in": "r²SCAN", "starting_structure": "a measured one from the Crystallography Open Database"}, "values": {"lines_allowed_by_symmetry": 7, "strongest_line_cm-1": 129, "strongest_line_percent_of_area": 72, "strongest_line_efficiency_1e-9_per_cm_per_sr": 83, "total_efficiency_1e-9_per_cm_per_sr": 120, "lines": [{"frequency_cm-1": 90, "symmetry": "E′", "area_percent_of_strongest": "<1", "kinetic_energy_and_motion": "Rb 64%, Sr 16%"}, {"frequency_cm-1": 118, "symmetry": "E′", "area_percent_of_strongest": 3, "kinetic_energy_and_motion": "F 81%"}, {"frequency_cm-1": 129, "symmetry": "E″", "area_percent_of_strongest": 100, "kinetic_energy_and_motion": "O 100%; turns CO₃ groups"}, {"frequency_cm-1": 191, "symmetry": "E′", "area_percent_of_strongest": 4, "kinetic_energy_and_motion": "O 50%, Sr 38%; shifts CO₃ groups"}, {"frequency_cm-1": 704, "symmetry": "E′", "area_percent_of_strongest": 6, "kinetic_energy_and_motion": "O 93%; bends CO₃ groups"}, {"frequency_cm-1": 1073, "symmetry": "A1′", "area_percent_of_strongest": 24, "kinetic_energy_and_motion": "O 100%; stretches C–O symmetrically"}, {"frequency_cm-1": 1445, "symmetry": "E′", "area_percent_of_strongest": "<1", "kinetic_energy_and_motion": "C 74%, O 26%; stretches C–O antisymmetrically"}], "optical_modes_by_where_symmetry_allows_them": {"Raman": "A1′ + E″", "infrared": "4A2″", "Raman and infrared": "5E′", "neither Raman nor infrared": "A2′"}, "mean_electronic_permittivity": 2.31}, "ground_state": {"method": "r²SCAN", "program": "dft", "energy_above_hull_meV_per_atom": 0, "magnetic_order": "none"}, "notes_on_the_results": {"notes": ["Polar modes are given at their transverse frequencies, with only the Raman area that is scattered within about 15 cm⁻¹ of those. Their longitudinal and oblique waves scatter at other frequencies, up to 1521 cm⁻¹, and are left out of the lines, the total and the shares."]}, "run_times": {"this_property": ["r²SCAN DFPT Γ-point phonons, permittivity and Born charges with their ground state (7 atoms, 5×5×5 k-mesh, further k-points of its own for the field's response): 26 s on 4 vCPUs (AMD EPYC).", "r²SCAN DFPT Raman tensors and χ⁽²⁾ with their ground state (7 atoms, 36 k-points, 5×5×5 k-mesh for the density and further k-points of its own for the field's response): 18 s on 16 vCPUs (Intel Xeon).", "Together these used 6.5 vCPU-minutes."]}}